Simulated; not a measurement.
{"formula": "WSe2", "space_group": "P6_3/mmc", "property": "point defect", "of": {"defect": "W vacancy"}, "method": {"name": "HSE06 supercell at one k-point, with the atoms relaxed from where r²SCAN+rVV10 left them after a search in PBEsol, and corrected for its size, with r²SCAN+rVV10's changes of energy in a larger supercell of 114 atoms", "program": "VASP 6.6.1, with our DFT code for the band gap and the permittivities, and pydefect 0.10.1 for the correction", "known_error": "This sort of defect wasn't checked systematically, but donors' levels deeper than 0.1 eV were 0.3 eV from measured ones on average, and anion vacancies' 0.5 eV; those tests had no larger supercell and no relaxation in the hybrid."}, "notes": ["Charges from +2 to −4 were calculated, in a supercell of 54 atoms whose images lie 9.9 Å apart. There, at one mean-value k-point, away from Γ, VASP relaxed 43 defect structures with PBEsol, and then, with r²SCAN+rVV10, the best at each charge that the defect held. A relaxation stops, often at its first step in the second functional, once it is predicted to gain under 4 meV more in the first or 8 meV in the second, and that gain is counted. One that runs out of steps may have up to 50 meV left. The size correction (after Kumagai and Oba) uses a static permittivity of 6.4 to 14.6 by axis.", "Each charge's spin was chosen at a k-point that splits degenerate levels, and in PBEsol unless another came close there, so a higher one may be the true one.", "The remaining notes are on the crystal's structure and ground state.", "The gap in r²SCAN+rVV10 is typically 20 to 30% too narrow, by our tests."], "caution": "Some of these results are doubtful; see the notes after them.", "values": {"host_band_gap_eV": 1.52, "stable_charges": [0, -1, -2], "transition_levels": [{"charges": "0/-1", "above_valence_band_eV": 0.52, "below_conduction_band_eV": 1.0}, {"charges": "-1/-2", "above_valence_band_eV": 1.07, "below_conduction_band_eV": 0.45}], "capture_of_a_carrier": {"charge_before": 0, "captures": "electron", "zero_phonon_line_eV": 1.0, "relaxation_energy_eV": 0.09, "mean_phonon_energy_meV": 17, "huang_rhys_factor": 5.1, "classical_barrier_to_nonradiative_capture_eV": 2.4, "emission_peak_if_radiative_eV": 0.92, "emission_width_at_300_K_eV": 0.16}}, "structure": {"cell": {"a": 3.3, "c": 13.149}, "sites": [["W", "2c", "1/3", "2/3", 0.25], ["Se", "4f", "1/3", "2/3", 0.6233]], "relaxed_in": "r²SCAN+rVV10", "starting_structure": "a measured one from the Crystallography Open Database"}, "ground_state": {"method": "r²SCAN+rVV10", "program": "our DFT code", "energy_above_hull_meV_per_atom": 0, "magnetic_order": "none"}, "notes_on_the_results": {"notes": ["VASP then relaxed the perfect cell and seven of the defect's structures in HSE06, on the same lattice but without dispersion forces. The perfect cell's atoms moved by up to 0.02 Å, which gained 0.13 eV, and the defect's structures were given the same moves beforehand. The valence-band top is the perfect cell's highest level, moved by r²SCAN's step from its k-point to the true top. The gap of 1.52 eV is HSE06's by our DFT code on r²SCAN's structure, plus the 0.02 eV by which relaxing widened it at the cell's k-point. These values leave out spin–orbit coupling, which narrows the ground state's gap by 0.08 eV.", "With r²SCAN+rVV10, VASP also relaxed the states that are stable or nearly so in a larger supercell, of 114 atoms whose images lie 14.4 Å apart, and corrected them likewise. That changed their energies by +0.37 eV at +2, +0.27 eV at +1, +0.22 eV at 0, +0.16 eV at −1, +0.01 eV at −2, +0.01 eV at −3 and +0.21 eV at −4. HSE06 wasn't run in that cell, and its energies at those charges are given the same changes. A still larger cell might move a level by up to as much again, either way.", "As the Fermi level rises through the gap, the defect's charge goes from 0 to −1, then −2. (0/−1) lies 0.52 eV above the valence-band top and 1.00 eV below the conduction-band bottom. (−1/−2) lies 1.07 eV above the valence-band top and 0.45 eV below the conduction-band bottom. No positive state was found to be stable in the gap (though the crossing (+1/0) lies only 0.11 eV inside the valence band).", "Counting from the valence-band top, the study from r²SCAN+rVV10's energies, in HSE06's gap of 1.50 eV on r²SCAN's structure, has (0/−1) at 0.51 eV; (−1/−2) at 0.93 eV; (−2/−3) at 1.47 eV.", "At a charge of −2, its 6 nearest Se (at first 2.52 Å away) move by up to 0.2 Å outwards and 0.4 Å inwards. At a charge of −1, with three unpaired electrons and 70% of the atoms' spin on three W and two Se, its 6 nearest Se (at first 2.52 Å away) move about 0.05 Å inwards. At a charge of 0, with two unpaired electrons and 76% of the atoms' spin on two W and three Se, its 6 nearest Se (at first 2.52 Å away) move by up to 0.2 Å outwards and 0.3 Å inwards.", "The defect's own relaxation in HSE06 gained 0.01 eV at +2, 0.04 eV at +1, 0.01 eV at 0, 0.02 eV at −1, 0.02 eV at −2, 0.01 eV at −3 and 0.01 eV at −4.", "At a charge of 0 the defect can capture an electron from the conduction-band bottom, which frees 1.00 eV. The atoms then move, by 2.8 amu^½ Å in mass-weighted distance, and give 0.09 eV to phonons, so the emission peaks at 0.92 eV. By the forces that set off that motion, the phonons' mean energy is 17 meV, and so the Huang–Rhys factor is 5.1. That makes the band 0.09 eV wide at half its height in the cold, and 0.16 eV at 300 K. The two states' parabolas cross 2.4 eV up, which is the classical barrier to capture without light. Any error in HSE06's gap passes into these energies. Stiff modes rule the phonons' mean energy, so the Huang–Rhys factor is a lower bound. In our one test, HSE06 put the emission of C in GaN 0.6 eV too low.", "At a charge of −2 or above, the vacancy's holes can bond the anions around it in many ways. So further starting structures brought those anions together, or moved one towards the empty site. The most promising new structures, if any, were also relaxed in r²SCAN+rVV10, and count where it finds them clearly lower. A still lower one isn't ruled out. Not every starting structure settled in the search for a distortion that traps a hole at a charge of −4, so a lower state at a charge of −3 may have been missed."]}, "run_times": {"this_property": ["Our DFT code, r²SCAN single point, 2 runs (6 atoms): 4 s (363 k-points) and 6 s (98 k-points) on 4 vCPUs.", "Our DFT code, r²SCAN single point with band energies, 3 runs (6 atoms): from 4 s (98 k-points, bands at 27 k-points) to 15 s (243 k-points, bands at 4 k-points) on 4 vCPUs, summing to 28 s.", "Our DFT code, HSE06 single point with band energies (6 atoms, 128 k-points, bands at 3 k-points): 21 s on 16 vCPUs (AMD EPYC).", "Our DFT code, r²SCAN DFPT Γ-point phonons, permittivity and Born charges with their ground state (6 atoms, 128 k-points, further k-points of its own for the field's response): 44 s on 4 vCPUs (AMD EPYC 9R45).", "pydefect, finite-size charge corrections, 60 runs: 2 to 3 s each on 4 vCPUs, summing to 2.1 min.", "Its runs, timed or not, include those on the perfect crystal, and the semilocal search for the defect's structures."]}}